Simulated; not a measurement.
{"formula": "SrAuAl", "space_group": "P4/nmm", "property": "plasma frequency and Fermi velocity", "method": {"name": "r²SCAN", "program": "The DFT code and BoltzTraP2 26.3.1", "known_error": "In our tests on 28 metals, its plasma frequencies missed the measured ones by 13% in the median and were mostly too high, most of all in the magnets Fe and FeSn, at 1.7 and 2.6 times the measured."}, "notes": ["BoltzTraP2 interpolated the bands from 858 irreducible k-points. The sums over the Fermi surface are at 300 K, without spin–orbit coupling. The plasma frequency is Drude's, unscreened. All electrons are taken to have one mean free path λ, which isn't calculated. Correlations that make electrons heavier are left out."], "caution": "The crystal's structure or ground state is in some doubt; see the notes after the results.", "values": {"plasma_frequency_eV": 4.96, "rms_fermi_velocity_1e5_m_per_s": 6.69, "resistivity_times_mean_free_path_1e-16_ohm_m2": 14.1, "lowest_plasma_frequency_eV": 1.99, "highest_plasma_frequency_eV": 5.91, "resistivity_times_mean_free_path_along_best_axis_1e-16_ohm_m2": 10.1, "resistivity_times_mean_free_path_along_worst_axis_1e-16_ohm_m2": 70.7}, "structure": {"origin_choice": 2, "cell": {"a": 4.457, "c": 7.453}, "sites": [["Sr", "2c", 0.25, 0.25, 0.3417], ["Au", "2c", 0.25, 0.25, 0.8125], ["Al", "2a", 0.75, 0.25, 0]], "relaxed_in": "r²SCAN", "starting_structure": "a calculated one from the Alexandria database"}, "ground_state": {"method": "r²SCAN", "program": "dft", "energy_above_hull_meV_per_atom": 18, "magnetic_order": "none"}, "notes_on_the_results": {"notes": ["The plasma frequency is 5.91 eV in the ab plane and 1.99 along c, with a root mean square of 4.96. On their own k-mesh, these sums have 0.52 states per eV and atom at the Fermi level.", "The resistivity times λ is 10.1 × 10⁻¹⁶ Ω m² in the ab plane and 70.7 along c, with a harmonic mean of 14.1.", "The remaining notes are on the crystal's structure and ground state.", "The crystal lies 18 meV per atom above another structure of this formula, one from Alexandria in space group P2_13."]}, "run_times": {"this_property": ["r²SCAN single point with band energies, 2 runs (6 atoms, 294 k-points): 10 s (bands at 147 k-points) and 13 s (bands at 65 k-points) on 4 vCPUs (AMD EPYC).", "r²SCAN single point with band energies, 5 runs (6 atoms, 294 k-points): from 7 s (bands at 354 k-points) to 9 s (bands at 858 k-points) on 16 vCPUs, summing to 41 s.", "BoltzTraP2, band interpolation and Boltzmann transport, 4 runs (6 atoms, 5 bands): from 7 s (65 irreducible k-points) to 11 s (858 irreducible k-points) on 4 vCPUs (AMD EPYC), summing to 35 s.", "Together these used 15 vCPU-minutes."]}}